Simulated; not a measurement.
{"series": "The ions of Ni(CO)₃₋ₙ(PF3)ₙ, in the gas", "what_changes": "the number of CO ligands that PF3 replaces, n", "about": "These values are gathered from the members' own records, and the series may have further members that aren't given here. A pair of members is compared in the methods that have both. The methods disagree on it if two put it in opposite orders, each by more than any stated margin, and it's otherwise too close to tell if one is within that margin. Signs are counted likewise. A percentage is null where the mean size is within the margin. Agreement between methods doesn't show that they're right.", "quantities": [{"quantity": "the vertical ionisation energy, in eV", "methods_and_checks": ["Single points in PySCF, in a triple-zeta basis with diffuse functions (quadruple zeta for CCSD(T)), on ωB97X-D3(BJ) structures, with a shared spin–orbit shift and, unless the value is vertical, zero-point energy. A member may never have been made. The check that follows covers only the members that are marked as within it. On 24 measured vertical ionisation energies of transition metals' compounds (d⁰ and d¹⁰ halides and oxides, metallocenes and two carbonyls), ωB97M-V is off by a mean of 0.22 eV (2.3%), which passes the limit of 5% that was set beforehand, as do its trends."], "members": [{"member": "Ni(CO)3", "note": "ωB97M-V is 0.51 eV from CCSD(T) for this value, so the main value is unsure. CCSD(T) is unsure, since its triples move it by 0.97 eV for this value. Its own record has more doubts.", "ωB97M-V": 8.22, "PBE0-D3(BJ)": 8.37, "r²SCAN-D4": 8.94, "B2GP-PLYP-D3(BJ)": 9.98, "CCSD(T)": 8.73}, {"member": "Ni(CO)2(PF3)", "note": "The double hybrid lies 1.07 eV outside the other functionals' range for this value. Either side may be wrong, as where one determinant describes a species badly.", "ωB97M-V": 8.36, "PBE0-D3(BJ)": 8.47, "r²SCAN-D4": 8.98, "B2GP-PLYP-D3(BJ)": 10.05}, {"member": "Ni(PF3)3", "note": "The double hybrid lies 1.19 eV outside the other functionals' range for this value. Either side may be wrong, as where one determinant describes a species badly.", "ωB97M-V": 8.66, "PBE0-D3(BJ)": 8.63, "r²SCAN-D4": 9.0, "B2GP-PLYP-D3(BJ)": 10.19}], "agreement": {"margin": 0.05, "all methods": {"on_each_member's_sign": {"agree": 3, "disagree": 0}, "on_each_pair's_order": {"agree": 1, "disagree": 0, "too_close_to_tell": 2}}, "PBE0-D3(BJ) against ωB97M-V": {"on_each_member's_sign": {"agree": 3, "disagree": 0}, "on_each_pair's_order": {"agree": 3, "disagree": 0}, "mean_difference": 0.0767, "mean_absolute_difference_as_percent_of_the_mean_size": 1.1, "mean_absolute_difference_in_changes_between_members_as_percent_of_their_mean_size": 40.9}, "r²SCAN-D4 against ωB97M-V": {"on_each_member's_sign": {"agree": 3, "disagree": 0}, "on_each_pair's_order": {"agree": 1, "disagree": 0, "too_close_to_tell": 2}, "mean_difference": 0.56, "mean_absolute_difference_as_percent_of_the_mean_size": 6.7, "mean_absolute_difference_in_changes_between_members_as_percent_of_their_mean_size": 86.4}, "B2GP-PLYP-D3(BJ) against ωB97M-V": {"on_each_member's_sign": {"agree": 3, "disagree": 0}, "on_each_pair's_order": {"agree": 3, "disagree": 0}, "mean_difference": 1.66, "mean_absolute_difference_as_percent_of_the_mean_size": 19.7, "mean_absolute_difference_in_changes_between_members_as_percent_of_their_mean_size": 52.3}}}, {"quantity": "the adiabatic ionisation energy, in eV", "methods_and_checks": ["Single points in PySCF, in a triple-zeta basis with diffuse functions (quadruple zeta for CCSD(T)), on ωB97X-D3(BJ) structures, with a shared spin–orbit shift and, unless the value is vertical, zero-point energy. A member may never have been made. Each ion has the lowest form that any start reached. Other isomers weren't searched for, and may lie lower. The check that follows covers only the members that are marked as within it. On 23 measured adiabatic ionisation energies of transition metals' compounds (small oxides, carbonyls, Cp compounds and three monofluorides), ωB97M-V is off by a mean of 0.22 eV (2.9%), which passes the limit of 5% that was set beforehand, as do its trends."], "members": [{"member": "Ni(CO)3", "note": "It's within the check. ωB97M-V is 0.62 eV from CCSD(T) for this value, so the main value is unsure. CCSD(T) is unsure, since its triples move it by 1.15 eV for this value. Its own record has more doubts.", "ωB97M-V": 7.57, "PBE0-D3(BJ)": 7.85, "r²SCAN-D4": 8.65, "B2GP-PLYP-D3(BJ)": 9.56, "CCSD(T)": 8.19}, {"member": "Ni(CO)2(PF3)", "note": "The double hybrid lies 1.02 eV outside the other functionals' range for this value. Either side may be wrong, as where one determinant describes a species badly.", "ωB97M-V": 7.64, "PBE0-D3(BJ)": 7.81, "r²SCAN-D4": 8.47, "B2GP-PLYP-D3(BJ)": 9.49}, {"member": "Ni(PF3)3", "note": "The double hybrid lies 1.13 eV outside the other functionals' range for this value. Either side may be wrong, as where one determinant describes a species badly.", "ωB97M-V": 7.77, "PBE0-D3(BJ)": 7.75, "r²SCAN-D4": 8.23, "B2GP-PLYP-D3(BJ)": 9.36}], "agreement": {"margin": 0.05, "all methods": {"on_each_member's_sign": {"agree": 3, "disagree": 0}, "on_each_pair's_order": {"agree": 0, "disagree": 3}}, "PBE0-D3(BJ) against ωB97M-V": {"on_each_member's_sign": {"agree": 3, "disagree": 0}, "on_each_pair's_order": {"agree": 0, "disagree": 2, "too_close_to_tell": 1}, "mean_difference": 0.143, "mean_absolute_difference_as_percent_of_the_mean_size": 2.0, "mean_absolute_difference_in_changes_between_members_as_percent_of_their_mean_size": 150.0}, "r²SCAN-D4 against ωB97M-V": {"on_each_member's_sign": {"agree": 3, "disagree": 0}, "on_each_pair's_order": {"agree": 0, "disagree": 3}, "mean_difference": 0.79, "mean_absolute_difference_as_percent_of_the_mean_size": 10.3, "mean_absolute_difference_in_changes_between_members_as_percent_of_their_mean_size": 310.0}, "B2GP-PLYP-D3(BJ) against ωB97M-V": {"on_each_member's_sign": {"agree": 3, "disagree": 0}, "on_each_pair's_order": {"agree": 0, "disagree": 3}, "mean_difference": 1.81, "mean_absolute_difference_as_percent_of_the_mean_size": 23.6, "mean_absolute_difference_in_changes_between_members_as_percent_of_their_mean_size": 200.0}}}, {"quantity": "the adiabatic electron affinity, in eV", "methods_and_checks": ["Single points in PySCF, in a triple-zeta basis with diffuse functions (quadruple zeta for CCSD(T)), on ωB97X-D3(BJ) structures, with a shared spin–orbit shift and, unless the value is vertical, zero-point energy. A member may never have been made. Each ion has the lowest form that any start reached. Other isomers weren't searched for, and may lie lower. The check that follows covers only the members that are marked as within it. On 36 measured adiabatic electron affinities of transition metals' compounds (mostly oxides and carbonyls, with only two halides), ωB97M-V is off by a mean of 0.20 eV (9.8%), which passes the limit of 12% that was set beforehand, as do its trends."], "members": [{"member": "Ni(CO)3", "note": "It's within the check. In the reference determinant of B2GP-PLYP-D3(BJ), Ni(CO)3⁻ is a mixture of spins (⟨S²⟩ is 0.99, against 0.75 for a pure doublet), which makes B2GP-PLYP-D3(BJ) less sure.", "ωB97M-V": 0.89, "PBE0-D3(BJ)": 1.21, "r²SCAN-D4": 1.48, "B2GP-PLYP-D3(BJ)": 0.88, "CCSD(T)": 1.07}, {"member": "Ni(CO)2(PF3)", "ωB97M-V": 1.17, "PBE0-D3(BJ)": 1.42, "r²SCAN-D4": 1.65, "B2GP-PLYP-D3(BJ)": 1.33}, {"member": "Ni(PF3)3", "ωB97M-V": 1.62, "PBE0-D3(BJ)": 1.76, "r²SCAN-D4": 1.94, "B2GP-PLYP-D3(BJ)": 1.84}], "agreement": {"margin": 0.05, "all methods": {"on_each_member's_sign": {"agree": 3, "disagree": 0}, "on_each_pair's_order": {"agree": 3, "disagree": 0}}, "PBE0-D3(BJ) against ωB97M-V": {"on_each_member's_sign": {"agree": 3, "disagree": 0}, "on_each_pair's_order": {"agree": 3, "disagree": 0}, "mean_difference": 0.237, "mean_absolute_difference_as_percent_of_the_mean_size": 19.3, "mean_absolute_difference_in_changes_between_members_as_percent_of_their_mean_size": 24.7}, "r²SCAN-D4 against ωB97M-V": {"on_each_member's_sign": {"agree": 3, "disagree": 0}, "on_each_pair's_order": {"agree": 3, "disagree": 0}, "mean_difference": 0.463, "mean_absolute_difference_as_percent_of_the_mean_size": 37.8, "mean_absolute_difference_in_changes_between_members_as_percent_of_their_mean_size": 37.0}, "B2GP-PLYP-D3(BJ) against ωB97M-V": {"on_each_member's_sign": {"agree": 3, "disagree": 0}, "on_each_pair's_order": {"agree": 3, "disagree": 0}, "mean_difference": 0.123, "mean_absolute_difference_as_percent_of_the_mean_size": 10.6, "mean_absolute_difference_in_changes_between_members_as_percent_of_their_mean_size": 31.5}}}, {"quantity": "the peak of the total cross section for ionisation by electrons, in Å²", "methods_and_checks": ["The binary-encounter-Bethe (BEB) model, on PySCF's Hartree–Fock orbitals with its threshold moved to DFT's ionisation energy, or on G₀W₀'s levels from ωB97X-D3(BJ). Both have core potentials beyond Ne. On 1 measured peak cross section of a transition metal's compound, BEB on Hartree–Fock's levels is off by 0.30 Å² (2.0%), but that is too few to judge."], "members": [{"member": "Ni(CO)3", "BEB on Hartree–Fock's levels": 10.8, "BEB on G₀W₀'s levels": 13.1}, {"member": "Ni(CO)2(PF3)", "BEB on Hartree–Fock's levels": 13.1, "BEB on G₀W₀'s levels": 16.0}, {"member": "Ni(PF3)3", "BEB on Hartree–Fock's levels": 17.7, "BEB on G₀W₀'s levels": 21.9}], "agreement": {"BEB on G₀W₀'s levels against BEB on Hartree–Fock's levels": {"on_each_member's_sign": {"agree": 3, "disagree": 0}, "on_each_pair's_order": {"agree": 3, "disagree": 0}, "mean_difference": 3.13, "mean_absolute_difference_as_percent_of_the_mean_size": 22.6, "mean_absolute_difference_in_changes_between_members_as_percent_of_their_mean_size": 27.5}}}, {"quantity": "the mean static electronic polarisability, in Å³", "methods_and_checks": ["ωB97M-V without its VV10 term, in PySCF, with all electrons in x2c-TZVPPall and diffuse functions. The polarisability is the electronic part alone, from the dipole in small static fields. The check that follows covers only the members that are marked as within it. On 16 measured polarisabilities (of hydrides, halides, three metallocenes and OsO4), ωB97M-V is off by a mean of 0.31 Å³ (3.6%), which passes the limit of 6% that was set beforehand, as do its trends."], "members": [{"member": "Ni(CO)3", "ωB97M-V": 11.0}, {"member": "Ni(CO)2(PF3)", "ωB97M-V": 12.3}, {"member": "Ni(PF3)3", "ωB97M-V": 15.0}]}]}